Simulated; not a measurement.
{"formula": "Cs3TbEr2S6", "space_group": "C2/m", "property": "band gap", "method": {"name": "HSE06, without phonons or spin–orbit coupling", "program": "our DFT code", "known_error": "In our tests on six semiconductors with 4f electrons in the core, HSE06's gap was narrower than the measured one, mostly an edge of absorption, by 0.35 eV on average and by up to 0.6."}, "notes": ["HSE06's band edges were sought on its k-mesh, at points where the ground state's bands lie at or near their edges, and where its own levels pointed to a narrower gap. So a place that symmetry doesn't fix is usually taken from those bands, and is only rough.", "Real 4f levels can lie within the gap, and absorb light below it.", "Coordinates of k are in the reciprocal axes of the conventional cell.", "The remaining notes are on the crystal's structure and ground state.", "Tb and Er are calculated as trivalent, with their 4f electrons held in the core, so those moments and levels are left out. Their PAW files are pslibrary's, regenerated with an added f projector that was set by agreement with VASP."], "structure": {"cell": {"a": 6.987, "b": 12.103, "c": 8.347, "beta": 106.2}, "sites": [["Cs", "2a", 0, 0, 0], ["Cs", "4g", 0, 0.334, 0], ["Tb", "2d", 0, 0.5, 0.5], ["Er", "4h", 0, 0.1667, 0.5], ["S", "4i", 0.2237, 0, 0.6819], ["S", "8j", 0.2291, 0.3315, 0.6822]], "relaxed_in": "r²SCAN+rVV10", "starting_structure": "a calculated one from the Alexandria database"}, "values": {"band_gap_eV": 2.99, "gap_type": "indirect", "valence_top_at": "Γ", "conduction_bottom_at": "zone-boundary point k = (0.5, 0.5, −0.5)", "least_direct_gap_eV": 3.36, "least_direct_gap_at": "near k = (0.5, 0.39, −0.5)"}, "ground_state": {"method": "r²SCAN+rVV10", "program": "our DFT code", "energy_above_hull_meV_per_atom": 3, "band_gap_eV": 2.4, "magnetic_order_without_4f_moments": "none"}, "run_times": {"this_property": ["Our DFT code, HSE06 single point with band energies (12 atoms, 30 k-points, bands at 5 k-points): 5.4 min on 16 vCPUs (Intel Xeon)."]}}